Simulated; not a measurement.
{"fragment": "Mo(CO)6", "formula": "MoC6O6", "face": "Mo(321)", "about": "Part of a network of reactions for the thermal atomic layer deposition of Mo on itself. The slab was cut from the crystal at rev-vdW-DF2's lattice (a = 3.149 Å), and is 8.2 Å thick, with its lowest 45% of atoms held. It has narrow (110) terraces, between close-packed steps. In rev-vdW-DF2's tests of this slab with Cl, CO and an adatom, a finer k-mesh than the energies' moved an energy of adsorption by up to 0.02 eV (0.9%), a wider cell (where the site was the same) by 0.010 eV (0.5%), and more held layers by 0.007 eV (0.4%), where the percentages are of those energies' mean size.", "method": "Plane-wave PAW DFT. rev-vdW-DF2 made the structures and vibrations, from starts that learned potentials proposed, and r²SCAN+rVV10, optB88-vdW and RPBE are single points on those structures. optB88-vdW is close kin to rev-vdW-DF2, so their agreement shows little, and RPBE has no dispersion, so it binds large fragments too weakly. A star marks what is adsorbed. Each fragment is alone in its cell on a clean face, where a film that grows is crowded and rough. Energies are electronic, with no zero-point energy unless they say so. The slab is Mo99, with its lowest 45 atoms held, in a cell of 1.67 nm² by 25 Å, with a dipole correction. Its k-mesh is 2×2 shifted for structures and 2×2 shifted for energies, which are extrapolated from a Gaussian smearing of 0.2 eV. Each energy had a search for lower electronic states. rev-vdW-DF2's also tested for a magnet, and the other methods have spin only where it found one. Free molecules and solids were relaxed in rev-vdW-DF2 too, in cells and meshes of their own, and each method has one cutoff for them and the slab. Atoms count as bonded within 1.22 times the sum of their covalent radii plus 0.1 Å, and hollows of different stacking aren't told apart. Wavenumbers are with the slab held still, so by the reduced mass the stretch of a bond to one of its atoms is too low, by up to about half where that atom is much the lighter.", "search": "The learned potential PET-MAD relaxed 112 starts, which were made by bringing the free molecule down onto the face, and as that could put its centre on the slab, 72 more that were docked. It then tried 96 changes to the lowest. Another learned potential relaxed 144 more starts. DFT relaxed 4 of the proposed structures.", "known_errors": ["Against 9 binding energies of H, O and small molecules on Ru, Rh and Ir, derived from measurements, the mean absolute error was 0.33 eV (29% of the mean size) in rev-vdW-DF2, 0.49 (43%) in r²SCAN+rVV10, 0.33 (29%) in optB88-vdW and 0.29 (25%) in RPBE. In rev-vdW-DF2, all of them were too strong. RPBE's error is mostly that of NH₃ and two alkanes, which it binds too weakly or not at all. In rev-vdW-DF2, 7 differences between them of over 0.2 eV (0.61 on average) were 25% off, and 100% had the right sign. So rev-vdW-DF2 missed our pass mark (0.2 eV and 25%, with differences under 50% off and 85% right in sign). Trends between faces are barely tested. No measured case had a halogen, a precursor or a large ligand, or was on Mo or a compound.", "In all 26 whole reactions that were checked against tabulated enthalpies (of metal halides, carbonyls and RuO₄), all four methods put the way from the gaseous precursor to the film too far uphill, by a mean 1.6 to 1.9 eV a molecule (47% to 57% of the mean size). Their spread doesn't show this error, and how it's shared among the steps is unknown.", "A random 75 early fragments were searched again, about three times as hard and from another seed. In rev-vdW-DF2 that found a state over 0.1 eV lower (3% of a mean formation energy) in 6 of them, by at most 0.8 eV. The larger ones among them had had about 50 to 65 starts on PET-MAD, where later ones have 112."], "first_starts_that_became_something_else_on_PET-MAD": {"Mo(CO)5* + CO*": 2, "Mo(CO)4* + 2 CO*": 1}, "adsorption_energy_eV": {"reaction": "Mo(CO)6(g) → Mo(CO)6*", "rev-vdW-DF2": -5.35, "r²SCAN+rVV10": -5.97, "optB88-vdW": -4.94, "RPBE": -2.4, "range": "3.57 eV, 77% of their mean size (1.03 eV without RPBE)", "signs": "agree"}, "formation_energy_eV": {"reaction": "Mo(solid) + 6 CH4(g) + 6 H2O(g) → Mo(CO)6* + 18 H2(g)", "rev-vdW-DF2": 6.08, "r²SCAN+rVV10": 7.2, "optB88-vdW": 5.79, "RPBE": 9.36, "range": "3.57 eV, 50% of their mean size (1.41 eV without RPBE)", "signs": "agree"}, "desorption": {"about": "Whole, by detailed balance with an ideal gas, assuming that every collision sticks with no barrier, on 15 sites a nm². It may react sooner. The adsorbate's atoms vibrate harmonically on a rigid slab, with imaginary modes and those under 50 cm⁻¹ raised to that, which understates the entropy of what is loosely bound.", "°C": [200, 300, 400], "rev-vdW-DF2_zero_point_change_on_adsorbing_eV": -0.15, "free_energy_of_adsorption_at_10_Pa_eV": {"rev-vdW-DF2": [-3.91, -3.58, -3.25], "r²SCAN+rVV10": [-4.52, -4.19, -3.87], "optB88-vdW": [-3.5, -3.17, -2.84], "RPBE": [-0.96, -0.63, -0.3]}, "log10_rate_constant_per_s": {"rev-vdW-DF2": [-37.9, -27.8, -20.7], "r²SCAN+rVV10": [-44.5, -33.2, -25.3], "optB88-vdW": [-33.5, -24.2, -17.7], "RPBE": [-6.5, -1.9, 1.3], "range": [38.0, 31.3, 26.6], "range_without_RPBE": [11.0, 9.0, 7.6]}}, "in_rev-vdW-DF2": {"bonded": "Mo to 5 Mo; C to 3 Mo (×2); O to 2 Mo (×3); C to 4 Mo; C to 2 Mo", "bonds_to_the_slab_Å": {"Mo1–Mo(s)": [2.89, 2.9, 2.98, 3.05, 3.12], "C2–Mo(s)": [2.13, 2.13, 2.45], "O3–Mo(s)": [2.12, 2.25], "C4–Mo(s)": [2.13, 2.29, 2.31], "O5–Mo(s)": [2.12, 2.25], "C10–Mo(s)": [2.21, 2.22, 2.23, 2.43], "O11–Mo(s)": [2.13, 2.18], "C12–Mo(s)": [2.3, 2.38]}, "own_bonds_Å": {"Mo1–C2": 2.26, "C2–O3": 1.38, "Mo1–C4": 2.19, "C4–O5": 1.38, "Mo1–C6": 2.05, "C6–O7": 1.15, "Mo1–C8": 2.04, "C8–O9": 1.15, "Mo1–C10": 2.3, "C10–O11": 1.43, "Mo1–C12": 2.13, "C12–O13": 1.2}, "bader_charge_e": -3.88, "bader_charges_e": {"Mo1": 1.25, "C2": -0.27, "O3": -1.06, "C4": -0.27, "O5": -1.07, "C6": 0.92, "O7": -1.09, "C8": 0.93, "O9": -1.09, "C10": -0.46, "O11": -1.02, "C12": 0.42, "O13": -1.07}, "work_function_eV": {"clean": 4.46, "with_it": 4.93}, "d_band_centre_of_the_bonded_atoms_when_clean_eV": -0.18, "largest_move_of_a_slab_atom_Å": 0.28, "wavenumbers_cm-1": "41 51 63 73 84 115 127 141 162 203 231 250 257 277 297 307 341 356 366 369 380 395 400 407 416 434 437 459 466 491 503 531 551 783 897 970 1668 1997 2020", "poses_and_their_eV_above_it_on_the_structures_mesh": [["Mo to 5 Mo; C to 3 Mo (×2); O to 2 Mo (×3); C to 4 Mo; C to 2 Mo", 0.0], ["Mo to 4 Mo; C to 3 Mo (×3); O to 2 Mo (×2); O to 3 Mo", 0.41]], "structure_Å": "Mo1 0.00 0.00 1.33; C2 2.02 0.58 0.50; O3 3.16 0.33 1.24; C4 -1.25 1.76 0.94; O5 -2.18 2.55 1.57; C6 0.86 1.13 2.80; O7 1.30 1.78 3.63; C8 -1.31 -0.44 2.83; O9 -1.98 -0.66 3.73; C10 -1.51 -1.37 0.26; O11 -1.81 -2.51 1.07; C12 1.02 -1.75 2.02; O13 1.23 -2.53 2.90; Mo(s) 0.05 -0.86 -1.53; Mo(s) -2.02 0.59 -0.67; Mo(s) 0.46 2.14 -0.56; Mo(s) 0.12 -2.87 0.12; Mo(s) 2.40 -1.50 0.19; Mo(s) 2.43 0.59 -1.59; Mo(s) 4.85 -0.07 0.03; Mo(s) -1.48 3.85 0.05; Mo(s) -3.90 2.41 0.12; Mo(s) -2.37 -2.21 -1.60; Mo(s) -2.29 -4.32 0.05"}, "doubts": ["Some of these results are doubtful; see the notes after them."], "notes_on_the_results": {"doubts": ["In DFT 2 of its 4 starts didn't stay whole, and the lowest of those became Mo(CO)4* + 2 CO*, so this minimum may be a high and short-lived one, whose energy is no guide to how strongly the face binds it."]}, "run_times": ["a search for a fragment's poses with the learned potential PET-MAD (112 atoms): 2,072 s on 16 vCPUs (Intel Xeon).", "relaxations with a learned potential, and not DFT (112 atoms): 45 s on one shared H100.", "rev-vdW-DF2 relaxation of a slab, 5 runs (99 to 112 atoms): 82 to 4,255 s each on 16 vCPUs (AMD EPYC, Intel Xeon).", "rev-vdW-DF2 single point on a slab, with a search for lower electronic states, 3 runs (99 to 112 atoms): 57 to 800 s each on 16 vCPUs (AMD EPYC, Intel Xeon).", "r²SCAN+rVV10 single point on a slab, with a search for lower electronic states, 2 runs (99 to 112 atoms): 197 to 296 s each on 16 vCPUs (AMD EPYC).", "optB88-vdW single point on a slab, with a search for lower electronic states, 2 runs (99 to 112 atoms): 67 to 90 s each on 16 vCPUs (AMD EPYC).", "RPBE single point on a slab, with a search for lower electronic states, 2 runs (99 to 112 atoms): 48 to 51 s each on 16 vCPUs (AMD EPYC).", "rev-vdW-DF2 force constants of an adsorbate by finite differences in the DFT code, 3 runs (112 atoms): 933 to 2,208 s each on 16 vCPUs (AMD EPYC, Intel Xeon)."]}